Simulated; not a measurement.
{"formula": "Hg2CdSe3", "space_group": "Cc", "property": "lattice thermal conductivity", "of": {"temperature_K": 300}, "method": {"name": "the phonons' Boltzmann equation with three-phonon, four-phonon and isotope scattering but none by electrons, and wave-like tunnelling between branches, on forces from r²SCAN+rVV10", "program": "The DFT code, phono3py 4.13 and FourPhonon 1.3, with our own scripts for the force constants", "known_error": "In our tests near 300 K, some in PBEsol, crystals that were too anharmonic for this method or had imaginary modes came out at 0.3 to 4 times the measured value."}, "notes": ["Hg and Cd are ordered here on sites with like surroundings, over which a real sample may mix them at random. The conductivity is the ordered model's. Scattering by disorder is left out, so the disordered alloy's may be several times lower, above all where it mixes unlike masses.", "An element's sites are numbered in the order in which the structure lists them.", "The supercells' electrons are smeared by 0.2 eV, which weakens any anomaly that comes from the Fermi surface.", "Wavevectors q are in the reciprocal axes of the conventional cell.", "The values leave out spin–orbit coupling."], "caution": "Some of these results are doubtful; see the notes after them.", "structure": {"cell": {"a": 7.507, "b": 13.003, "c": 7.514, "beta": 109.53}, "sites": [["Hg", "4a", 0.001, 0.0832, 0.0008], ["Hg", "4a", 0, 0.2505, 0.5], ["Cd", "4a", 0.5001, 0.0833, 0.4993], ["Se", "4a", 0.3737, 0.4163, 0.1246], ["Se", "4a", 0.377, 0.082, 0.1266], ["Se", "4a", 0.3762, 0.249, 0.6243]], "relaxed_in": "r²SCAN+rVV10", "starting_structure": "a calculated one from the Alexandria database"}, "values": {"conductivity_W_per_m_K": null}, "ground_state": {"method": "r²SCAN+rVV10", "program": "dft", "energy_above_hull_meV_per_atom": 20, "magnetic_order": "none"}, "notes_on_the_results": {"notes": ["The conductivity isn't settled, since at 300 K the calculated widths of its phonons are on average 10.0% of their frequencies, and we trust this perturbation theory only up to 8%. Without four-phonon scattering, whose calculated rates are unsure once they are so high, the mean width would be 4.4%. The fitted force constants give no imaginary phonon.", "The solution itself came to 0.39 W/(m K), as a mean over directions. That and the figures below may be far off, and count as no values. In our tests, crystals that were too anharmonic mostly came out at 0.4 to 0.9 times their measured conductivities, but CuI at 4 times. The force constants were fitted to the forces in 142 randomly displaced supercells, without the long-range forces of Born charges, which need a gap.", "By direction, the solution came to 0.39 W/(m K) along a, 0.35 along b and 0.43 along c.", "In r²SCAN+rVV10 the crystal has no gap, or one of under 0.1 eV. Heat that electrons carry, which is most of a good metal's, is left out, and so is their scattering of phonons. In our test, InAs, InSb and black phosphorus, whose calculated gaps are under 0.1 eV, came within 13% of their measured conductivities. Cu, TiC and θ-TaN came within 15% of the lattice's part in published calculations that have that scattering, but W was 4 times as high. Al was about 2 to 3.5 times as high as published even without it. TiN, HfN, TaC and NbC, which were checked for their high values, were 4 to 9 times as high as published lattice parts.", "The heat capacity is 1.40 MJ/(m³ K). In displacements as large as classical thermal motion's, the cubic forces are 27% of the harmonic ones. The strongest bonds set that figure, which says little of a loosely held atom. Over all the modes, most of which carry little heat, the phonons' widths are on average 10.0% of their frequencies, and would be 4.4% without four-phonon scattering. Four-phonon collisions make 41% of the scattering of those that carry the heat.", "Half of the heat is carried by phonons below 28 cm⁻¹, and nine tenths below 84, in a spectrum that reaches 190 and whose widest gap runs from 114 to 137. Half is carried by free paths of over 4.1 nm, in modes that hold 1.1% of the heat capacity. Half is carried by phonons that are faster than 1.4 km/s, and half by those that live longer than 2.3 ps. These medians follow whichever modes still carry the heat, so more scattering can raise them.", "By frequency, in steps of 10 cm⁻¹ from zero, the shares of the heat are 23, 22, 7, 5, 4, 8, 11, 8, 5 and 3%, with 4% above 100. By branch, counted from the lowest at each wavevector, the first 6 carry 26, 17, 2, 1, 1 and 2%, and the other 30 together 52%.", "These are the 8 modes with the largest shares of the heat on this mesh of 810 wavevectors, each with its number of equivalent wavevectors, its frequency, speed and lifetime, and their joint share: branch 1 at q = (1/9, 1/5, 0), ×4, 8 cm⁻¹, 1.5 km/s, 33 ps, 2.8%; branch 1 at q = (1/9, 0, 0), ×2, 6 cm⁻¹, 1.5 km/s, 60 ps, 2.7%; branch 2 at q = (1/9, 0, −1/9), ×2, 9 cm⁻¹, 1.5 km/s, 55 ps, 2.6%; branch 1 at q = (0, 1/5, 1/9), ×4, 8 cm⁻¹, 1.5 km/s, 33 ps, 2.6%; branch 2 at q = (1/9, 0, 0), ×2, 6 cm⁻¹, 1.3 km/s, 67 ps, 2.2%; branch 2 at q = (0, 0, 1/9), ×2, 6 cm⁻¹, 1.2 km/s, 66 ps, 2.2%; branch 1 at q = (0, 0, 1/9), ×2, 6 cm⁻¹, 1.2 km/s, 64 ps, 2.0%; branch 1 at q = (1/9, 0, −1/9), ×2, 9 cm⁻¹, 1.4 km/s, 39 ps, 1.8%. The modes nearest Γ also stand for the longer waves that the mesh misses, so their shares, and those of the lowest frequencies, depend on the mesh. The four-phonon rates are sampled at random, so the lifetime and share of a mode that is scattered mostly that way can be far off.", "It would be 97% higher without four-phonon scattering, the same with one isotope of each element, and 1% lower by relaxation times, which treat every collision as resisting the flow. The rise without four-phonon scattering is more than those collisions' share suggests, partly since it rests on modes with little other scattering, which are sampled coarsely. Tunnelling between modes gives 35% of it, or 0.13 W/(m K), which is left out of the shares of the heat above. Our own correction for the longest sound waves, which phono3py's mesh samples poorly, gives 8% of the conductivity. In grains of 100 nm, whose walls scatter every phonon, it is 0.35 W/(m K), or 90% as much. That includes 0.13 W/(m K) of tunnelling, which was calculated again with the walls' scattering added to the modes' widths. Of the heat in those grains, tunnelling aside, half is carried below 41 cm⁻¹ and nine tenths below 87, and the lowest three branches carry 35%. With tunnelling, the conductivity within such a grain is 0.34 W/(m K) along a, 0.32 along b and 0.38 along c. Tunnelling isn't calculated again for the mean values without four-phonon scattering and with one isotope of each element, but is held at 0.13 W/(m K).", "By the fitted force constants, the lowest optical mode at Γ is 17 cm⁻¹, with 81% of its kinetic energy on Hg (41% on Hg2 and 40% on Hg1) and 18% on Se; and the lowest mode of the waves that double the cell, at q = (1/2, 1/2, 1/2), is 14 cm⁻¹, with 83% of its kinetic energy on Hg (50% on Hg1 and 32% on Hg2) and 15% on Se. Under 40 cm⁻¹ the fit can be off by tens of cm⁻¹, and can hide a weak instability. A mode can be low because its atoms are heavy, so these shares needn't show which atom is held most loosely.", "At 300 K its phonons are strongly damped. Heat then also shifts their frequencies, which is left out, and can change the value by a third or more. This cell is nearly made up of copies of a smaller one, whose branches it folds together, so tunnelling's share isn't settled. In our test, on structures that a learned potential relaxed and with its forces, practically pure MgO, Si and AlN in cells of 16 to 64 atoms got 11 to 25% less conductivity than in their own cells, and up to 22% of it counted as tunnelling, against under 1%.", "A separate calculation of its harmonic spectrum, by frozen waves, found no imaginary mode at its own wavevectors.", "The remaining notes are on the crystal's structure and ground state.", "The ground state's bands, in r²SCAN+rVV10, touch or overlap only slightly, and that functional can close a real gap."]}, "run_times": {"this_property": ["Drawing of randomly displaced supercells: 2 s on 4 vCPUs (AMD EPYC).", "r²SCAN+rVV10 single point, 83 runs: from 70 s (48 atoms, 16 k-points) to 8.8 min (48 atoms, 24 k-points) on 4 vCPUs, summing to 4.0 h.", "r²SCAN+rVV10 single point, 56 runs: from 21 s (36 atoms, 16 k-points) to 2.4 min (60 atoms, 16 k-points) on 16 vCPUs, summing to 50 min.", "r²SCAN+rVV10 single point, 7 runs: from 4 s (36 atoms, 24 k-points) to 4 s (48 atoms, 18 k-points) on one H100 GPU, summing to 28 s.", "phono3py and FourPhonon, phonon Boltzmann transport with three-phonon scattering and randomly sampled four-phonon processes, after a fit of force constants to given forces (12 atoms, 810 three-phonon q-points): 9.1 min on 16 vCPUs (Intel Xeon).", "Together these used 32 vCPU-hours and 28 s of an H100."]}}